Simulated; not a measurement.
{"formula": "Sc7In", "space_group": "Fm-3m", "property": "orbital make-up of the electronic states", "method": {"name": "r²SCAN, with Löwdin's projections of the states", "program": "our DFT code", "known_error": "In our tests on 61 crystals, our DFT code and VASP agreed within 0.05 eV on a centre and 1 point on a share nine times in ten, but another choice of orbitals often changes a share by 10 to 60% of itself, and typically moves a centre by 0.1 eV, or by 0.3 for an early metal's d and 0.7 for a metal's p."}, "notes": ["Our DFT code projects the states on free atoms' orbitals, made orthogonal by Löwdin's method, and our own script averages over energy, so counts and shares are approximate.", "A shell's centre is the mean energy of the middle 80% of its filled states, over all its element's atoms, and its marks are the means around their 10% and 90% points. Its count includes its share of the bonds, so a formally empty shell has one too.", "Energies are from the Fermi level, and states are counted down to −17 eV. A shell may have gaps between its marks, so its centre is a mean and needn't be a level. Weight in a distant band can pull a mark far out, and the centre too.", "Densities of states are of both spins, and are converged to about 5%, except beside narrow peaks and in dips. Those at the Fermi level are averaged over about 0.1 eV, so beside a steep edge they take in its tail.", "The rest of the states lies in shells that aren't named, such as most elements' outer s, or in no orbital, as between the atoms. Most metals' empty p shells aren't projected on, so their neighbours' counts and shares take in part of that weight.", "The d shell of Sc is wide enough to take in part of the neighbours' states, so its weight in the filled states and at the Fermi level can be too high.", "These states are calculated without spin–orbit coupling, which would split In 5p."], "values": {"filled_shells": {"Sc 3d": {"electrons_per_atom": 1.8, "centre_eV": -0.89, "lower_mark_eV": -2.4, "upper_mark_eV": -0.2}, "In 5s": {"electrons_per_atom": 1.3, "centre_eV": -5.91, "lower_mark_eV": -6.6, "upper_mark_eV": -3.3}, "In 5p": {"electrons_per_atom": 3.0, "centre_eV": -2.09, "lower_mark_eV": -3.8, "upper_mark_eV": -0.6}}, "states_at_the_fermi_level_per_eV_per_atom": 0.83, "mean_states_per_eV_per_atom_in_ranges_from_the_fermi_level": {"−1.5 to 0 eV": 1.05, "−0.3 to 0 eV": 1.35, "0 to 0.3 eV": 1.5, "0 to 1.5 eV": 1.49}, "shares_at_the_fermi_level_percent": {"Sc 3d": 87, "In 5p": 2, "the rest": 11}, "states_at_the_fermi_level_per_eV_per_atom_of_its_element": {"Sc 3d": 0.83, "In 5s": 0.001, "In 5p": 0.12}}, "structure": {"cell": {"a": 9.185}, "sites": [["Sc", "4a", 0, 0, 0], ["Sc", "24d", 0, 0.25, 0.25], ["In", "4b", 0.5, 0.5, 0.5]], "relaxed_in": "r²SCAN", "starting_structure": "a calculated one from the Alexandria database"}, "ground_state": {"method": "r²SCAN", "program": "our DFT code", "energy_above_hull_meV_per_atom": 99, "magnetic_order": "none"}, "notes_on_the_results": {"notes": ["Within 1.5 eV of the Fermi level the density of states, per eV and atom and averaged over about 0.1 eV, is highest (2.37) at +0.30 eV. It stays above half of that from +0.12 to +1.38 eV. Within 1.5 eV of the Fermi level it is lowest (0.67) at −1.40 eV."]}, "run_times": {"this_property": ["Our DFT code, r²SCAN single point with density of states (8 atoms, 7×7×7 k-mesh, 13×13×13 k-mesh for the density of states): 26 s on 4 vCPUs (AMD EPYC)."]}}